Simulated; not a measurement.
{"film": "amorphous Hf₂Si₂O₅N₂", "gas": "HBr", "bond": "Si–O", "reaction": "Si–O + HBr → Si–Br + H–O", "method": "Plane-wave PAW DFT in VASP 6.6.1, at Γ, in fixed periodic cells with one molecule and no spin. The learned potential PET-MAD, with D3(BJ), proposed paths from each bond's roomiest sides, chose the bonds that DFT repeats, and chose the optimiser's steps. r²SCAN+rVV10 converged every minimum and saddle on its own forces at 400 eV, and relaxed down both sides of each saddle. Vibrations, and the energies that an outcome or a doubt quotes, are also at those settings. The other energies are single points at those structures, at 600 eV and with harder PAW datasets for most non-metals, in r²SCAN+rVV10, r²SCAN, rev-vdW-DF2 and PBE0-D3(BJ), of which the last three may prefer other structures. The top and the products were also tried as a triplet and with opposed spins, in r²SCAN+rVV10.", "cells": "The film is modelled by 6 periodic cells, with no surface, which were chosen from 12 for a low energy, a wide gap and few dangling bonds. First the learned potential PET-MAD-S 1.6 quenched them from the melt at a median of about 70 K/ps, with springs to keep hot anions from pairing. r²SCAN, in an earlier build of our DFT code, then aged each by keeping whichever of over 100 local disturbances lowered it, and r²SCAN+rVV10 relaxed it to zero stress. This record uses 3 of them, with their atoms relaxed again in VASP.", "atoms_in_a_cell": {"Hf": 20, "N": 20, "O": 50, "Si": 20}, "check_against_measurements": "These reactions missed our check against the literature, which is thin, and covers only H₂O and H₂ at Si–O, Ge–O, Si–Si and Si–N. With zero-point energies, r²SCAN+rVV10's lowest energies of reaction were 0.5 to 1.6 eV under four measured enthalpies, in silica, a sodium silicate and amorphous silicon, with one sign right. That mean error of 1.1 eV, or 530% of their size, misses both our first mark of 35% and the looser 0.3 eV that replaced it. Looking afterwards, we found each measured value between our lowest and typical ones, so these quickly made cells' most strained bonds are probably weaker than those that such measurements see. Only two of three measured orders were right, as H₂ came out harder to free from silicon than from its nitride. Two barriers met their mark of 25% on average, which says little: H₂'s release from silicon was 36% too high, and SiO₂'s typical barrier for H₂O matched a value that a model only extrapolates from the growth of cracks.", "known_errors": "In 14 such reactions of small molecules, all four functionals put the top too low against CCSD(T), by 0.16 to 0.23 eV on average (12 to 18%). So their agreement doesn't bound the error, and a rate may be 10³ to 10⁴ times too high at 25 °C, though tunnelling would raise the true one. Their energies of reaction were 0.03 to 0.05 eV off (4 to 8%). At 26 bonds in films, none of them a sulphide or selenide, our second DFT code agreed in r²SCAN+rVV10 to about 0.01 eV (1 to 2%). So did a 2×2×2 mesh, but for In₂O₃ and silicon's Si–Si, where it was 0.05 to 0.08 eV higher (3 to 13%). The search can miss the molecule's lowest pose near a bond, which leaves a barrier too low. The rest is by the learned potential. In a cell twice as wide, tops moved by 0.05 eV on average (3%) and products by 0.08 eV (13%), mostly down. The choice of random bonds leaves a typical value unsure by about 0.2 eV (11% of a top, and 27% of an energy of reaction), and a lowest value depends on these cells' few most strained bonds. The search is less sure in a film with a metal. In three of six such cases, twice the effort found a top or products 0.3 to 0.4 eV lower (about half the lowest values' mean size). It moved medians by up to 0.4 eV (45% of their mean size) for H₂O, and by up to 1.9 eV (160%) for HBr in Al₂O₃, so a large molecule's typical values in a dense film mean little.", "definitions": "The molecule H–Y splits across one of the film's bonds M–X, to give M–Y and X–H. Here M is Si, X is O, and Y is the molecule's Br. In a silicate X may have no second Si, so that the reaction there cuts no bridge between two Si. Energies over the free gas include the strain of making room in a cell of fixed volume, which a surface would spare, and which can outweigh the bonds' own energies in a dense film or for a large molecule. The molecule reacts alone, inside the film. A second molecule, a surface, a charge or a radical can lower the barrier greatly. Other reactions, as where H goes to an atom that isn't bonded to M, weren't searched, and may be easier or end lower. These products too may lie lower once they have moved further apart. The top is the path's highest saddle, and the barrier counts from the lowest minimum found before it, which is usually the intact molecule near the bond or bound to M. Its way through the film to that minimum isn't included, and may be the slower step. The potential also proposed other forms of the molecule and of the products near the path's two ends, and the ways between those and the path weren't followed. The energy of reaction is that of the products' lowest form found. Where the film relaxed lower once the gas was taken away, energies count from that. Rates are for one bond, by harmonic transition-state theory, with no tunnelling or back reaction. Only the molecule, M, X and X's own H vibrate, none more softly than 60 cm⁻¹. A prefactor goes with the barrier as given, and so holds the zero-point term. The rate at 1 bar is the rate once there times the chance that a molecule is there, in equilibrium with an ideal gas, and free energies have each gas at 1 bar. The film needn't last at these temperatures.", "search": "The cells have 149 such bonds. The potential searched 24 at random, and 24 more whose tops or products were their cell's lowest in a quicker look at the rest. At the random ones it found products that didn't last at 15, the molecule splitting at another bond first at 3, a saddle at 3, the molecule falling apart once it was put there at 2 and no path at 1. Those counts aren't DFT's.", "summary_eV": {"the lowest top over the free gas": {"r²SCAN+rVV10": 0.82, "r²SCAN": 1.26, "rev-vdW-DF2": 0.99, "PBE0-D3(BJ)": 0.72, "note": "Of the 6 bonds studied, the molecule splits at another bond first at 2 and falls apart with no barrier once it's put there at 1. The lowest start with no barrier lies about 1.7 eV over the free gas, in r²SCAN+rVV10. M and X stay bonded."}, "the barrier at the bond with the lowest top": {"r²SCAN+rVV10": 0.41, "r²SCAN": 0.42, "rev-vdW-DF2": 0.45, "PBE0-D3(BJ)": 0.38, "note": "Of the 6 bonds studied, the molecule splits at another bond first at 2 and falls apart with no barrier once it's put there at 1. M and X stay bonded."}, "the lowest energy of reaction": {"r²SCAN+rVV10": -0.01, "r²SCAN": 0.44, "rev-vdW-DF2": 0.1, "PBE0-D3(BJ)": -0.13, "note": "M and X stay bonded."}, "a typical top over the free gas": {"note": "Of the 3 typical bonds studied, the molecule splits at another bond first at 1 and falls apart with no barrier once it's put there at 1."}, "a typical barrier": {"note": "Of the 3 typical bonds studied, the molecule splits at another bond first at 1 and falls apart with no barrier once it's put there at 1."}, "a typical energy of reaction": {"r²SCAN+rVV10": 0.94, "r²SCAN": 1.4, "rev-vdW-DF2": 1.03, "PBE0-D3(BJ)": 0.78, "note": "It's over 3 bonds. The potential found a path of this reaction's own at only 5 of 24 random bonds. M and X stay bonded at 2 of them."}}, "methods_agree_on": {"the sign of the lowest energy of reaction": false, "the sign of a typical energy of reaction": true, "the order of the bonds' tops": true, "the order of their energies of reaction": false}, "bonds": [{"cell": 1, "atoms_M_and_X": [92, 84], "chosen_for": "being typical", "outcome": "By DFT, the molecule splits at another bond first, so only these products are given, as DFT relaxed them from the potential's. M and X stay bonded in the products.", "over_the_free_gas_and_the_bare_film_eV": {"products": {"r²SCAN+rVV10": 0.68, "r²SCAN": 1.18, "rev-vdW-DF2": 0.73, "PBE0-D3(BJ)": 0.58}}, "r²SCAN+rVV10": {"zero-point_energies_to_add_eV": {"products": 0.17}, "bare_film": {"M's_neighbours_Å": "O 1.59, O 1.62, O 1.65, O 1.66", "X's_neighbours_Å": "Si 1.59, Hf 2.00", "angles_at_X_from_M_degrees": [129], "distances_Å": {"M–X": 1.59}, "Bader_charges": {"M": 3.24, "X": -1.5}, "gap_at_Γ_eV": {"r²SCAN+rVV10": 3.65, "PBE0-D3(BJ)": 5.32}}, "products": {"distances_Å": {"M–X": 1.69, "M–Y": 2.83, "Y–H": 3.77, "X–H": 0.98}, "Bader_charges": {"M": 3.22, "X": -1.45, "Y": -0.62, "H": 0.65}, "Y's_neighbours_Å": "Hf 2.70, Hf 2.81, Hf 2.90", "other_bonds_changed": {"made": {"Hf–Br(Y)": 3, "Hf–O": 1, "Hf–N": 1}, "parted": {"Hf–N": 1}}, "gap_at_Γ_eV": {"r²SCAN+rVV10": 3.62, "PBE0-D3(BJ)": 5.31}}, "atoms_about_M_in_the_products_Å": "Si(M) 0.00 0.00 0.00; O -1.26 0.89 0.49; O 0.39 0.46 -1.51; O 1.18 0.30 1.09; O(X) -0.15 -1.66 0.28; H(H) 0.30 -1.94 1.10; Br(Y) -1.97 -1.00 -1.76; Si 1.12 1.49 2.24; N 1.77 -1.98 -1.56; N -1.29 -0.88 2.78; Hf -0.12 -3.18 -1.31; Hf -0.83 0.72 -3.50; Si -1.57 -2.55 2.62; O -2.59 -2.81 1.34; O 3.20 -2.55 0.68; O -0.13 -3.42 2.36; O -0.76 -4.59 0.34; O -1.95 -3.83 -1.82; O -4.10 -2.64 -0.63; O -2.99 0.70 -3.92; Hf -3.72 -3.04 -2.59; O -2.50 -2.45 -4.19", "rates": {"25 °C": {"free_energy_of_reaction_eV": 1.33}, "400 °C": {"free_energy_of_reaction_eV": 1.97}, "900 °C": {"free_energy_of_reaction_eV": 2.79}}}}, {"cell": 2, "atoms_M_and_X": [94, 82], "chosen_for": "a low top", "outcome": "By DFT, the molecule splits at another bond first, so only these products are given, as DFT relaxed them from the potential's.", "over_the_free_gas_and_the_bare_film_eV": {"products": {"r²SCAN+rVV10": 0.94, "r²SCAN": 1.4, "rev-vdW-DF2": 0.86, "PBE0-D3(BJ)": 0.89}}, "r²SCAN+rVV10": {"zero-point_energies_to_add_eV": {"products": 0.14}, "bare_film": {"M's_neighbours_Å": "O 1.60, O 1.60, O 1.61, O 1.64", "X's_neighbours_Å": "Si 1.62, Si 1.64", "angles_at_X_from_M_degrees": [135], "distances_Å": {"M–X": 1.64}, "Bader_charges": {"M": 3.26, "X": -1.64}, "gap_at_Γ_eV": {"r²SCAN+rVV10": 3.14, "PBE0-D3(BJ)": 4.85}}, "products": {"distances_Å": {"M–X": 3.65, "M–Y": 2.33, "Y–H": 2.19, "X–H": 0.98}, "Bader_charges": {"M": 3.12, "X": -1.48, "Y": -0.69, "H": 0.64}, "Y's_neighbours_Å": "Si 2.33", "other_bonds_changed": {"made": {"Hf–O(X)": 1, "Hf–O": 3}, "parted": {"Hf–O": 1}}, "gap_at_Γ_eV": {"r²SCAN+rVV10": 3.31, "PBE0-D3(BJ)": 4.97}}, "atoms_about_M_in_the_products_Å": "Si(M) 0.00 0.00 0.00; O -0.87 -0.85 -1.01; O 1.47 0.16 -0.55; O -0.65 1.43 0.41; Br(Y) -0.42 -1.20 1.95; H(H) 0.35 -3.03 1.03; O 3.20 -1.40 0.92; O(X) 1.14 -3.41 0.61; Si 2.61 -2.87 1.29; N 2.47 -3.36 2.91; O 3.49 -3.89 0.40; N 1.68 -5.24 -1.58; Hf 1.38 -5.85 0.45", "rates": {"25 °C": {"free_energy_of_reaction_eV": 1.53}, "400 °C": {"free_energy_of_reaction_eV": 2.1}, "900 °C": {"free_energy_of_reaction_eV": 2.84}}}}, {"cell": 2, "atoms_M_and_X": [100, 41], "chosen_for": "being typical", "outcome": "The path has 2 saddles. The molecule rests on another atom than M, and the barrier includes its move from there, where it may split more easily.", "over_the_free_gas_and_the_bare_film_eV": {"before the top": {"r²SCAN+rVV10": 1.93, "r²SCAN": 2.37, "rev-vdW-DF2": 1.95, "PBE0-D3(BJ)": 1.79}, "top": {"r²SCAN+rVV10": 2.05, "r²SCAN": 2.48, "rev-vdW-DF2": 2.12, "PBE0-D3(BJ)": 1.9}, "products": {"r²SCAN+rVV10": 1.26, "r²SCAN": 1.71, "rev-vdW-DF2": 1.36, "PBE0-D3(BJ)": 1.07}}, "barrier_eV": {"r²SCAN+rVV10": 0.12, "r²SCAN": 0.11, "rev-vdW-DF2": 0.16, "PBE0-D3(BJ)": 0.11}, "r²SCAN+rVV10": {"zero-point_energies_to_add_eV": {"before the top": 0.07, "top": 0.02, "products": 0.15}, "top's_imaginary_wavenumber_with_the_rest_of_the_film_held_per_cm": 129, "each_step's_start,_saddle_and_end_over_the_path's_start,_at_the_search's_settings,_eV": [[0.0, 0.11, -0.04], [-0.04, 0.01, -0.64]], "bare_film": {"M's_neighbours_Å": "O 1.67, O 1.68, N 1.70, N 1.70", "X's_neighbours_Å": "Si 1.66, Si 1.67", "angles_at_X_from_M_degrees": [129], "distances_Å": {"M–X": 1.67}, "Bader_charges": {"M": 3.15, "X": -1.65}, "gap_at_Γ_eV": {"r²SCAN+rVV10": 3.14, "PBE0-D3(BJ)": 4.85}}, "before the top": {"distances_Å": {"M–X": 1.74, "M–Y": 3.1, "Y–H": 1.44, "X–H": 1.98}, "Bader_charges": {"M": 3.14, "X": -1.63, "Y": -0.11, "H": 0.09}, "Y's_neighbours_Å": "H 1.44, Hf 3.31", "other_bonds_changed": {"made": {"Hf–O": 1, "Hf–O(X)": 1}, "parted": {"Hf–O": 1}}, "gap_at_Γ_eV": {"r²SCAN+rVV10": 3.13, "PBE0-D3(BJ)": 4.84}}, "top": {"distances_Å": {"M–X": 1.77, "M–Y": 3.01, "Y–H": 1.58, "X–H": 1.34}, "Bader_charges": {"M": 3.14, "X": -1.57, "Y": -0.44, "H": 0.38}, "other_bonds_changed": {"made": {"Hf–O": 1}, "parted": {"Hf–O": 1}}, "gap_at_Γ_eV": {"r²SCAN+rVV10": 3.08, "PBE0-D3(BJ)": 4.78}}, "products": {"distances_Å": {"M–X": 3.14, "M–Y": 2.28, "Y–H": 2.27, "X–H": 0.98}, "Bader_charges": {"M": 3.01, "X": -1.48, "Y": -0.68, "H": 0.62}, "Y's_neighbours_Å": "Si 2.28, Hf 3.05", "other_bonds_changed": {"made": {"Hf–O": 1, "Hf–O(X)": 1, "Hf–Br(Y)": 1}, "parted": {"Hf–O": 1}}, "gap_at_Γ_eV": {"r²SCAN+rVV10": 3.09, "PBE0-D3(BJ)": 4.78}}, "atoms_about_M_at_the_top_Å": "Si(M) 0.00 0.00 0.00; N -1.57 -0.52 0.14; O 0.34 1.04 1.26; N 1.25 -1.07 0.30; O(X) -0.12 0.39 -1.72; H(H) 1.18 0.73 -1.73; Si -1.88 -1.12 1.66; Hf 1.62 -0.54 2.30; O -0.54 -1.12 2.62; Br(Y) 2.56 1.14 -1.08; Si -1.05 1.73 -2.29; Hf -2.45 -1.04 -1.73; O -0.27 2.88 -1.50; N -2.61 1.46 -1.68; O 1.53 1.02 -4.08; N -1.17 1.74 -3.98; O 2.10 3.99 -0.74; Hf 2.64 -0.75 -3.76; O 4.38 2.83 0.39; O 4.31 0.23 -3.18; O 3.40 2.80 -3.43", "rates": {"25 °C": {"log10_prefactor_per_s": 13.2, "log10_rate_once_there_per_s": 11.2, "log10_rate_at_1_bar_per_s": -30.4, "its_range_over_the_methods": [-37.8, -27.9], "free_energy_of_reaction_eV": 1.89}, "400 °C": {"log10_prefactor_per_s": 12.7, "log10_rate_once_there_per_s": 11.9, "log10_rate_at_1_bar_per_s": -11.0, "its_range_over_the_methods": [-14.3, -9.9], "free_energy_of_reaction_eV": 2.51}, "900 °C": {"log10_prefactor_per_s": 12.6, "log10_rate_once_there_per_s": 12.1, "log10_rate_at_1_bar_per_s": -4.3, "its_range_over_the_methods": [-6.1, -3.6], "free_energy_of_reaction_eV": 3.31}}}}, {"cell": 2, "atoms_M_and_X": [100, 43], "chosen_for": "being typical", "outcome": "Once put beside the bond, the molecule falls apart with no barrier. It was let go from a structure that the potential had relaxed with the molecule held together, which is no minimum, and which r²SCAN+rVV10 at 400 eV puts about 1.7 eV over the free gas. M and X stay bonded in the products.", "over_the_free_gas_and_the_bare_film_eV": {"products": {"r²SCAN+rVV10": 0.87, "r²SCAN": 1.32, "rev-vdW-DF2": 1.0, "PBE0-D3(BJ)": 0.69}}, "r²SCAN+rVV10": {"zero-point_energies_to_add_eV": {"products": 0.15}, "bare_film": {"M's_neighbours_Å": "O 1.67, O 1.68, N 1.70, N 1.70", "X's_neighbours_Å": "Si 1.68, Hf 2.08, Hf 2.31", "angles_at_X_from_M_degrees": [92, 127], "distances_Å": {"M–X": 1.68}, "Bader_charges": {"M": 3.15, "X": -1.49}, "gap_at_Γ_eV": {"r²SCAN+rVV10": 3.14, "PBE0-D3(BJ)": 4.85}}, "products": {"distances_Å": {"M–X": 1.82, "M–Y": 2.63, "Y–H": 2.59, "X–H": 0.98}, "Bader_charges": {"M": 3.08, "X": -1.43, "Y": -0.65, "H": 0.64}, "Y's_neighbours_Å": "Si 2.63, Hf 2.83, Hf 3.37", "other_bonds_changed": {"made": {"Hf–O": 2, "Hf–Br(Y)": 1}, "parted": {"Hf–O": 1, "Hf–N": 1}}, "gap_at_Γ_eV": {"r²SCAN+rVV10": 3.15, "PBE0-D3(BJ)": 4.79}}, "atoms_about_M_in_the_products_Å": "Si(M) 0.00 0.00 0.00; N 0.98 -1.22 0.57; N -1.60 -0.29 0.45; O -0.45 0.21 -1.68; O(X) 0.39 1.19 1.32; H(H) 0.97 1.93 1.04; Br(Y) 2.28 0.90 -0.95; Si -1.90 -0.97 1.94; Si -1.14 1.70 -2.10; Hf 1.60 -0.63 2.49; O -0.30 2.75 -1.23; O -0.57 -0.93 2.91; O -1.84 2.70 0.95; Hf -1.32 1.95 2.64; Hf 2.49 -0.66 -3.30; O 1.92 3.73 -0.25; O -0.39 3.51 3.17; O 2.39 2.95 3.06; O 4.29 0.27 -2.77; Hf 2.90 4.03 1.49", "rates": {"25 °C": {"free_energy_of_reaction_eV": 1.49}, "400 °C": {"free_energy_of_reaction_eV": 2.09}, "900 °C": {"free_energy_of_reaction_eV": 2.86}}}}, {"cell": 3, "atoms_M_and_X": [91, 86], "chosen_for": "a low top", "outcome": "The path has one saddle. The barrier counts from another minimum of the molecule's, which lies 0.11 eV under the path's start. That minimum was found close by in another search, which may not be among these runs. The molecule rests on another atom than M, and the barrier includes its move from there, where it may split more easily. M and X stay bonded in the products.", "over_the_free_gas_and_the_bare_film_eV": {"before the top": {"r²SCAN+rVV10": 0.41, "r²SCAN": 0.85, "rev-vdW-DF2": 0.54, "PBE0-D3(BJ)": 0.34}, "top": {"r²SCAN+rVV10": 1.15, "r²SCAN": 1.59, "rev-vdW-DF2": 1.21, "PBE0-D3(BJ)": 1.07}, "products": {"r²SCAN+rVV10": 0.98, "r²SCAN": 1.42, "rev-vdW-DF2": 1.01, "PBE0-D3(BJ)": 0.84}}, "barrier_eV": {"r²SCAN+rVV10": 0.74, "r²SCAN": 0.74, "rev-vdW-DF2": 0.66, "PBE0-D3(BJ)": 0.73}, "r²SCAN+rVV10": {"zero-point_energies_to_add_eV": {"before the top": 0.06, "top": 0.0, "products": 0.13}, "top's_imaginary_wavenumber_with_the_rest_of_the_film_held_per_cm": 464, "bare_film": {"M's_neighbours_Å": "O 1.61, O 1.61, O 1.64, N 1.70", "X's_neighbours_Å": "Si 1.61, Si 1.62", "angles_at_X_from_M_degrees": [176], "distances_Å": {"M–X": 1.61}, "Bader_charges": {"M": 3.22, "X": -1.64}, "gap_at_Γ_eV": {"r²SCAN+rVV10": 3.23, "PBE0-D3(BJ)": 4.96}}, "before the top": {"distances_Å": {"M–X": 1.61, "M–Y": 3.76, "Y–H": 1.44, "X–H": 5.02}, "Bader_charges": {"M": 3.22, "X": -1.64, "Y": -0.18, "H": 0.23}, "Y's_neighbours_Å": "H 1.44, Hf 3.13", "other_bonds_changed": {"made": {"Hf–Br(Y)": 1}}, "gap_at_Γ_eV": {"r²SCAN+rVV10": 3.25, "PBE0-D3(BJ)": 4.98}}, "top": {"distances_Å": {"M–X": 1.73, "M–Y": 2.8, "Y–H": 1.72, "X–H": 1.22}, "Bader_charges": {"M": 3.18, "X": -1.55, "Y": -0.52, "H": 0.49}, "gap_at_Γ_eV": {"r²SCAN+rVV10": 3.25, "PBE0-D3(BJ)": 4.98}}, "products": {"distances_Å": {"M–X": 1.81, "M–Y": 2.54, "Y–H": 2.19, "X–H": 1.0}, "Bader_charges": {"M": 3.13, "X": -1.54, "Y": -0.65, "H": 0.66}, "Y's_neighbours_Å": "Si 2.54, Hf 3.17", "other_bonds_changed": {"made": {"Hf–Br(Y)": 1}}, "gap_at_Γ_eV": {"r²SCAN+rVV10": 3.28, "PBE0-D3(BJ)": 5.01}}, "atoms_about_M_at_the_top_Å": "Si(M) 0.00 0.00 0.00; O 1.10 -0.20 -1.19; O -1.37 -0.20 -0.87; N 0.66 -1.15 1.07; O(X) 0.34 1.57 0.63; H(H) -0.55 1.41 1.45; Br(Y) -1.85 0.46 2.04; Hf 2.61 -1.16 -0.07; O 0.64 2.58 -2.10; Si 1.05 3.08 1.01; O -3.19 1.65 -0.28; O 0.01 3.39 2.23; O 0.70 4.20 -0.11; N 2.81 3.13 1.09; O -1.30 1.06 4.69; O -3.39 -1.01 4.13", "rates": {"25 °C": {"log10_prefactor_per_s": 13.5, "log10_rate_once_there_per_s": 1.0, "log10_rate_at_1_bar_per_s": -14.4, "its_range_over_the_methods": [-21.9, -13.1], "free_energy_of_reaction_eV": 1.57}, "400 °C": {"log10_prefactor_per_s": 13.0, "log10_rate_once_there_per_s": 7.4, "log10_rate_at_1_bar_per_s": -3.6, "its_range_over_the_methods": [-6.9, -3.0], "free_energy_of_reaction_eV": 2.16}, "900 °C": {"log10_prefactor_per_s": 12.8, "log10_rate_once_there_per_s": 9.6, "log10_rate_at_1_bar_per_s": 0.3, "its_range_over_the_methods": [-1.6, 0.6], "free_energy_of_reaction_eV": 2.93}}}}, {"cell": 3, "atoms_M_and_X": [97, 83], "chosen_for": "a low top and low products", "outcome": "The path has 2 saddles. The molecule rests on another atom than M, and the barrier includes its move from there, where it may split more easily. With the rest of the film held, the reacting atoms have no unstable vibration at the top, so their softest stands in for it, and any rate is rougher. M and X stay bonded in the products.", "over_the_free_gas_and_the_bare_film_eV": {"before the top": {"r²SCAN+rVV10": 0.41, "r²SCAN": 0.85, "rev-vdW-DF2": 0.54, "PBE0-D3(BJ)": 0.34}, "top": {"r²SCAN+rVV10": 0.82, "r²SCAN": 1.26, "rev-vdW-DF2": 0.99, "PBE0-D3(BJ)": 0.72}, "products": {"r²SCAN+rVV10": -0.01, "r²SCAN": 0.44, "rev-vdW-DF2": 0.1, "PBE0-D3(BJ)": -0.13}}, "barrier_eV": {"r²SCAN+rVV10": 0.41, "r²SCAN": 0.42, "rev-vdW-DF2": 0.45, "PBE0-D3(BJ)": 0.38}, "r²SCAN+rVV10": {"zero-point_energies_to_add_eV": {"before the top": 0.06, "top": 0.11, "products": 0.16}, "each_step's_start,_saddle_and_end_over_the_path's_start,_at_the_search's_settings,_eV": [[0.0, 0.25, 0.15], [0.15, 0.42, -0.41]], "bare_film": {"M's_neighbours_Å": "O 1.60, O 1.64, O 1.69, N 1.69", "X's_neighbours_Å": "Si 1.60, Hf 2.00", "angles_at_X_from_M_degrees": [137], "distances_Å": {"M–X": 1.6}, "Bader_charges": {"M": 3.18, "X": -1.48}, "gap_at_Γ_eV": {"r²SCAN+rVV10": 3.23, "PBE0-D3(BJ)": 4.96}}, "before the top": {"distances_Å": {"M–X": 1.6, "M–Y": 3.16, "Y–H": 1.44, "X–H": 2.84}, "Bader_charges": {"M": 3.18, "X": -1.48, "Y": -0.18, "H": 0.23}, "Y's_neighbours_Å": "H 1.44, Hf 3.13", "other_bonds_changed": {"made": {"Hf–Br(Y)": 1}}, "gap_at_Γ_eV": {"r²SCAN+rVV10": 3.25, "PBE0-D3(BJ)": 4.98}}, "top": {"distances_Å": {"M–X": 1.71, "M–Y": 2.81, "Y–H": 2.0, "X–H": 1.02}, "Bader_charges": {"M": 3.13, "X": -1.48, "Y": -0.64, "H": 0.63}, "gap_at_Γ_eV": {"r²SCAN+rVV10": 3.23, "PBE0-D3(BJ)": 4.96}}, "products": {"distances_Å": {"M–X": 1.82, "M–Y": 2.29, "Y–H": 3.68, "X–H": 0.98}, "Bader_charges": {"M": 3.11, "X": -1.41, "Y": -0.66, "H": 0.66}, "Y's_neighbours_Å": "Si 2.29, Hf 3.07", "other_bonds_changed": {"made": {"Hf–Br(Y)": 1}}, "gap_at_Γ_eV": {"r²SCAN+rVV10": 3.23, "PBE0-D3(BJ)": 4.96}}, "atoms_about_M_at_the_top_Å": "Si(M) 0.00 0.00 0.00; O 1.09 1.22 -0.16; O -0.86 0.66 1.28; N 1.01 -1.11 0.77; O(X) -1.24 -0.86 -0.81; H(H) -1.39 -0.28 -1.63; Br(Y) -0.28 1.09 -2.58; Hf 2.82 0.19 0.63; Hf 0.33 -0.48 2.88; Si -1.64 2.17 1.21; Hf -1.65 -2.90 -1.28; O -0.48 -2.77 -3.02; O -3.85 0.71 -1.90; N -3.30 -2.17 -2.68; Si -4.30 -0.84 -2.06; O -1.09 1.81 -5.31", "rates": {"25 °C": {"log10_prefactor_per_s": 11.6, "log10_rate_once_there_per_s": 4.6, "log10_rate_at_1_bar_per_s": -10.8, "its_range_over_the_methods": [-18.3, -9.0], "free_energy_of_reaction_eV": 0.6}, "400 °C": {"log10_prefactor_per_s": 12.0, "log10_rate_once_there_per_s": 8.9, "log10_rate_at_1_bar_per_s": -2.2, "its_range_over_the_methods": [-5.4, -1.3], "free_energy_of_reaction_eV": 1.19}, "900 °C": {"log10_prefactor_per_s": 12.0, "log10_rate_once_there_per_s": 10.3, "log10_rate_at_1_bar_per_s": 0.9, "its_range_over_the_methods": [-1.0, 1.4], "free_energy_of_reaction_eV": 1.94}}}}], "run_times": ["r²SCAN+rVV10 relaxation of the film alone, in VASP, 3 runs (110 atoms): 228 to 423 s each on 16 vCPUs (AMD EPYC, Intel Xeon).", "a search for the reaction's paths with the learned potential PET-MAD and D3(BJ), 3 runs (112 atoms): 7,631 to 7,953 s each on 8 vCPUs (AMD EPYC).", "r²SCAN+rVV10 search for the saddle and its two sides, in VASP, with the learned potential PET-MAD choosing the steps, 6 runs (112 atoms): 945 to 5,772 s each on 16 vCPUs (AMD EPYC).", "r²SCAN+rVV10 relaxation of the products, in VASP, with the learned potential PET-MAD choosing the steps, 6 runs (112 atoms): 292 to 2,062 s each on 16 vCPUs (AMD EPYC).", "single points in r²SCAN+rVV10, then rev-vdW-DF2, then r²SCAN, then PBE0-D3(BJ), in VASP, 15 runs (2 to 112 atoms): 338 to 4,411 s each on 16 vCPUs (AMD EPYC, Intel Xeon).", "r²SCAN+rVV10 vibrations of the reacting atoms, by finite differences, in VASP, 18 runs (110 to 112 atoms): 705 to 3,243 s each on 16 vCPUs (AMD EPYC, Intel Xeon).", "r²SCAN+rVV10 single points with no spin, opposed spins and as a triplet, in VASP, 9 runs (112 atoms): 1,265 to 4,167 s each on 16 vCPUs (AMD EPYC, Intel Xeon).", "r²SCAN+rVV10 relaxation of the film once the gas is taken out, in VASP, with the learned potential PET-MAD choosing the steps, 6 runs (110 atoms): 342 to 1,241 s each on 16 vCPUs (AMD EPYC, Intel Xeon).", "r²SCAN+rVV10 relaxation and vibrations of the free gas, in VASP (2 atoms): 370 s on 16 vCPUs (AMD EPYC)."]}